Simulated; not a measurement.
{"formula": "Ca2Pd5Sb2", "space_group": "P4/mmm", "property": "electric field gradients and quadrupole couplings", "method": {"name": "r²SCAN", "program": "our DFT code", "known_error": "In our tests on 74 crystals, 83 quadrupole couplings of various elements lay typically 10% from the measured ones, and within 25% four times in five, though small ones can be far off."}, "notes": ["The gradients are for atoms at rest. Vzz is the tensor's principal value of largest size. A coupling is the size of eQVzz/h, for the isotope's tabulated quadrupole moment Q (Stone, IAEA, INDC(NDS)-0833, 2021). A site's number counts its element's sites in the structure's order.", "Spin–orbit coupling is left out, which can move the gradients at and beside Sb. In our tests it moved some heavy elements' by next to nothing, and Bi's in Bi₂Se₃ by over half."], "caution": "Some of these results are doubtful; see the notes after them.", "values": {"sites": {"Ca1": {"Vzz_1e21_V_per_m2": 1.42, "asymmetry": 0.0, "isotope": "43Ca", "quadrupole_coupling_size_MHz": 1.4, "highest_NQR_line_MHz": 0.301}, "Ca2": {"Vzz_1e21_V_per_m2": -1.12, "asymmetry": 0.0, "isotope": "43Ca", "quadrupole_coupling_size_MHz": 1.11, "highest_NQR_line_MHz": 0.237}, "Pd1": {"Vzz_1e21_V_per_m2": 1.94, "asymmetry": 0.0, "isotope": "105Pd", "quadrupole_coupling_size_MHz": 30.9, "highest_NQR_line_MHz": 9.27}, "Pd2": {"Vzz_1e21_V_per_m2": -4.87, "asymmetry": 0.46, "isotope": "105Pd", "quadrupole_coupling_size_MHz": 77.7, "highest_NQR_line_MHz": 22.4}, "Sb": {"Vzz_1e21_V_per_m2": 19.5, "asymmetry": 0.0, "Vzz_axis": "along c (towards a neighbouring Sb)", "isotope": "121Sb", "quadrupole_coupling_size_MHz": 256, "highest_NQR_line_MHz": 76.9}}}, "structure": {"cell": {"a": 4.608, "c": 8.69}, "sites": [["Ca", "1a", 0, 0, 0], ["Ca", "1b", 0, 0, 0.5], ["Pd", "1c", 0.5, 0.5, 0], ["Pd", "4i", 0, 0.5, 0.2016], ["Sb", "2h", 0.5, 0.5, 0.3347]], "relaxed_in": "r²SCAN", "starting_structure": "a calculated one from the Alexandria database"}, "ground_state": {"method": "r²SCAN", "program": "our DFT code", "energy_above_hull_meV_per_atom": 98, "magnetic_order": "none"}, "notes_on_the_results": {"notes": ["By Löwdin's projections, Sb's p orbital along the axis of Vzz holds 1.04 electrons, and the two across it 1.27 each on average. These counts move charge from anions to cations, so they compare only between sites with like neighbours, and to about 0.03 electron. In our tests such counts followed large changes of a gradient, but not always those of about 10%.", "The gradient at Pd1 and Pd2 is what is left of large parts that cancel. In our repeats of gradients over 0.3 × 10²¹ V/m² that passed our other checks, our DFT code's and VASP's sizes differed by over a quarter at 3 of 36 sites of Pd and 12 of 55 of Pt.", "At Ca1, Ca2, Pd1 and Pd2, a coarser mesh of k-points may change the gradient by up to a quarter, or by 0.04 × 10²¹ V/m² where it is small."]}, "run_times": {"this_property": ["Our DFT code, r²SCAN single point with electric field gradients (9 atoms, 2,250 k-points): 11 s on 16 vCPUs (AMD EPYC).", "Our DFT code, r²SCAN single point with electric field gradients (9 atoms, 980 k-points): 28 s on 4 vCPUs (Intel Xeon).", "Our DFT code, r²SCAN single point (9 atoms, 486 k-points): 31 s on 4 vCPUs (Intel Xeon).", "Together these used 6.9 vCPU-minutes."]}}